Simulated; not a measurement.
{"pair": "Se–Cd", "atomic_numbers": [34, 48], "series": ["Short-range repulsion between Se and another atom", "Short-range repulsion between Cd and another atom"], "about": "The energy of two neutral atoms as they're pushed together, over that of the separate atoms in the same method. It sets how an ion scatters and slows in plasma etching, sputtering and implantation. Each value is that of the lowest electronic state found with the nuclei at rest. A real collision can be too fast to stay in that state, and can eject electrons, and in a solid the neighbours change the last few eV.", "method": "All-electron calculations in PySCF, spin-unrestricted, with scalar relativity (spin-free X2C), Gaussian nuclei, density fitting and no spin–orbit coupling. The basis is Dyall's uncontracted all-electron triple-zeta one, to which we added even-tempered diffuse functions, and d and f functions in its gaps. It has no counterpoise correction. Of the functionals, r²SCAN is the main one, and only ωB97M-V has a term for dispersion.", "search": "At each distance r²SCAN searched the spins and the numbers of filled σ, π, δ and φ orbitals, in the like double-zeta basis, with real orbitals and the symmetry C2v. It moved one electron at a time, tried the neighbouring distances' configurations and orbitals, and tried opposite spins on the two atoms. The other methods ranked up to twelve of its configurations within 2 eV of its lowest, in that basis. Its own lowest few and each of theirs were then run in the triple-zeta basis, where each method gives its lowest. They all start from r²SCAN's orbitals, so they can miss a state that it puts higher or lacks, as where Hartree–Fock would part the two spins further, or slide into another of the same symmetry. No solution's stability was tested, so one may be a saddle point, and too high. For each free atom, up to eight within 2 eV were run in every method. A d-block atom was also run from every high-spin filling of its s and d orbitals, and of their hybrids. Under about 100 eV, Hartree–Fock then made a like search of its own for the pair, and gives the lower of its two results. MP2 and CCSD(T) weren't run on that search's states.", "correlated_methods": "CCSD(T) is unrestricted MP2 in the triple-zeta basis, plus the difference between CCSD(T) and MP2 in the double-zeta one, without its highest empty orbitals. For the pair it's the lowest over the configurations that are lowest in r²SCAN, ωB97M-V or MP2. A run with an amplitude over 0.6 has broken down, and isn't counted, for the pair or for an atom. CCSD(T) also needs the same Hartree–Fock determinant in both bases. So under 100 eV it isn't given where a jump in the difference between their MP2 correlation energies suggests otherwise, as at about 0.2% of points. MP2 and CCSD(T) correlate the outer 34 of the 82 electrons, and are given only at distances where a gap still lies between those and the rest. In MP2 tests of four heavy pairs that freeze shallow shells, that raised the repulsion by up to 4% at 20 to 110 eV, and by up to 16% at a few eV.", "formulas": "ZBL, Kr–C and Molière aren't calculations of this pair. They're the general screened Coulomb formulas that simulators of sputtering and implantation use, with the last two on Firsov's screening length, as in SDTrimSP's manual (Mutzke et al., report IPP 2019-02).", "numerical_checks": "A sample of 89 pairs was searched again, about twice as widely. Atoms with open d shells are the hardest to search, and there is one such atom in 39 of those pairs, and two in 14. Of the sample's 1845 distances, the second search was over 0.05 eV lower at 5 (at worst by 0.08 eV, for Mg–La at 2.2 Å, or 4% of its energy of 2.11 eV), and the first at 4 (at worst by 0.12 eV, for Br–Zr at 2 Å, or 7.1% of its energy of -1.67 eV). At 24 test geometries of 12 pairs, a much finer grid, exact integrals on the same density, and dropping fewer nearly dependent functions each moved r²SCAN's repulsion by at most 0.004 eV, and at most 0.7%.", "lab_check": "This sort of pair hasn't been checked against measurements, which we have only for pairs of noble gases. Pairs of noble gases missed our check against 26 curves of 14 pairs, which were fitted to the scattering of fast beams between 1954 and 1974, and mostly come from one review (Leonas, Sov. Phys. Usp. 15, 266 (1973)). At the middles of those curves, from 0.4 to 78 eV, r²SCAN's closest approach is off by a mean 5.4% (the mark was 5%, the signed mean is +3.7% and the worst 13%), CCSD(T)'s by 5.4% and the ZBL formula's by 9.7%. In its changes between pairs, of a mean 0.61 Å, r²SCAN is off by 21% (the mark was a third), with the right sign in 219 of the 222 over 0.1 Å.", "free_atoms_in_r²SCAN": {"Se": {"spin": 2, "highest_filled_level_eV": -5.98}, "Cd": {"spin": 0, "highest_filled_level_eV": -5.84}}, "energies_eV": [{"distance_Å": 0.3, "r²SCAN": 9892.8, "LDA": 9867.3, "PBE0": 9886.8, "ωB97M-V": 9892.3, "Hartree–Fock": 9905.6, "ZBL": 10120.3, "Kr–C": 9696.1, "Molière": 10253.4}, {"distance_Å": 0.35, "r²SCAN": 6665.9, "LDA": 6645.5, "PBE0": 6661.5, "ωB97M-V": 6666.4, "Hartree–Fock": 6676.3, "ZBL": 6788.9, "Kr–C": 6502.7, "Molière": 7188.4}, {"distance_Å": 0.4, "r²SCAN": 4717.3, "LDA": 4700.6, "PBE0": 4714.7, "ωB97M-V": 4718.5, "Hartree–Fock": 4729.7, "ZBL": 4713.1, "Kr–C": 4502.2, "Molière": 5198.1}, {"distance_Å": 0.45, "r²SCAN": 3340.6, "LDA": 3328.1, "PBE0": 3338.1, "ωB97M-V": 3341.3, "Hartree–Fock": 3346.4, "ZBL": 3363.0, "Kr–C": 3198.3, "Molière": 3842.9}, {"distance_Å": 0.5, "r²SCAN": 2385.3, "LDA": 2374.9, "PBE0": 2383.5, "ωB97M-V": 2385.9, "Hartree–Fock": 2389.7, "ZBL": 2454.0, "Kr–C": 2321.0, "Molière": 2887.5}, {"distance_Å": 0.6, "r²SCAN": 1319.8, "LDA": 1312.4, "PBE0": 1319.1, "ωB97M-V": 1320.7, "Hartree–Fock": 1324.1, "ZBL": 1376.7, "Kr–C": 1286.6, "Molière": 1687.2}, {"distance_Å": 0.7, "r²SCAN": 790.1, "LDA": 783.7, "PBE0": 789.9, "ωB97M-V": 791.3, "Hartree–Fock": 795.3, "ZBL": 814.0, "Kr–C": 751.8, "Molière": 1017.5}, {"distance_Å": 0.8, "r²SCAN": 486.5, "LDA": 481.2, "PBE0": 486.4, "ωB97M-V": 487.5, "Hartree–Fock": 492.6, "MP2": 486.2, "CCSD(T)": 487.6, "ZBL": 500.3, "Kr–C": 456.7, "Molière": 627.2}, {"distance_Å": 0.9, "r²SCAN": 297.4, "LDA": 293.4, "PBE0": 297.5, "ωB97M-V": 298.3, "Hartree–Fock": 302.1, "MP2": 296.8, "CCSD(T)": 298.1, "ZBL": 317.1, "Kr–C": 285.6, "Molière": 392.9}, {"distance_Å": 1.0, "r²SCAN": 181.8, "LDA": 178.7, "PBE0": 182.0, "ωB97M-V": 182.6, "Hartree–Fock": 185.4, "MP2": 181.0, "CCSD(T)": 182.1, "ZBL": 206.1, "Kr–C": 182.4, "Molière": 249.3}, {"distance_Å": 1.1, "r²SCAN": 112.8, "LDA": 110.3, "PBE0": 113.0, "ωB97M-V": 113.5, "Hartree–Fock": 115.9, "MP2": 111.9, "CCSD(T)": 113.0, "ZBL": 136.9, "Kr–C": 118.5, "Molière": 159.7}, {"distance_Å": 1.2, "r²SCAN": 71.11, "LDA": 69.01, "PBE0": 71.4, "ωB97M-V": 71.76, "Hartree–Fock": 74.02, "MP2": 70.3, "CCSD(T)": 71.25, "ZBL": 92.73, "Kr–C": 77.88, "Molière": 103.2}, {"distance_Å": 1.3, "r²SCAN": 45.32, "LDA": 43.47, "PBE0": 45.61, "ωB97M-V": 45.9, "Hartree–Fock": 48.15, "MP2": 44.56, "CCSD(T)": 45.49, "ZBL": 63.92, "Kr–C": 51.71, "Molière": 67.17}, {"distance_Å": 1.4, "r²SCAN": 28.9, "LDA": 27.25, "PBE0": 29.19, "ωB97M-V": 29.44, "Hartree–Fock": 31.67, "MP2": 28.25, "CCSD(T)": 29.12, "ZBL": 44.78, "Kr–C": 34.6, "Molière": 43.97}, {"distance_Å": 1.5, "r²SCAN": 18.23, "LDA": 16.74, "PBE0": 18.5, "ωB97M-V": 18.71, "Hartree–Fock": 20.9, "MP2": 17.68, "CCSD(T)": 18.49, "ZBL": 31.83, "Kr–C": 23.3, "Molière": 28.93}, {"distance_Å": 1.6, "r²SCAN": 11.19, "LDA": 9.849, "PBE0": 11.44, "ωB97M-V": 11.63, "Hartree–Fock": 13.73, "MP2": 10.76, "CCSD(T)": 11.48, "ZBL": 22.94, "Kr–C": 15.77, "Molière": 19.12}, {"distance_Å": 1.8, "r²SCAN": 3.458, "LDA": 2.385, "PBE0": 3.666, "ωB97M-V": 3.817, "Hartree–Fock": 5.675, "MP2": 3.269, "CCSD(T)": 3.776, "ZBL": 12.34, "Kr–C": 7.321, "Molière": 8.445}, {"distance_Å": 2.0, "r²SCAN": 0.237, "LDA": -0.635, "PBE0": 0.404, "ωB97M-V": 0.535, "Hartree–Fock": 2.144, "MP2": 0.229, "CCSD(T)": 0.558, "ZBL": 6.903, "Kr–C": 3.444, "Molière": 3.777}, {"distance_Å": 2.2, "r²SCAN": -0.874, "LDA": -1.606, "PBE0": -0.739, "ωB97M-V": -0.615, "Hartree–Fock": 0.462, "MP2": -0.769, "CCSD(T)": -0.566, "ZBL": 3.983, "Kr–C": 1.637, "Molière": 1.706}, {"distance_Å": 2.4, "r²SCAN": -1.011, "LDA": -1.658, "PBE0": -0.905, "ωB97M-V": -0.783, "Hartree–Fock": -0.276, "MP2": -0.844, "CCSD(T)": -0.732, "ZBL": 2.353, "Kr–C": 0.785, "Molière": 0.777}], "closest_approach": {"about": "The turning point of a head-on collision with that energy in the centre-of-mass frame, by interpolating each method's energies.", "values": [{"energy_eV": 1, "distance_Å": {"r²SCAN": 1.93, "LDA": 1.868, "PBE0": 1.944, "ωB97M-V": 1.955, "Hartree–Fock": 2.118, "MP2": 1.925, "CCSD(T)": 1.956, "ZBL": 2.74, "Kr–C": 2.334, "Molière": 2.336}, "formulas'_errors_in_%_of_r²SCAN's_distance": {"ZBL": 42.0, "Kr–C": 20.9, "Molière": 21.0}, "of_the_methods_but_Hartree–Fock": {"spread_in_%_of_r²SCAN's_distance": 4.6, "against_ZBL": "all stop the atoms closer together"}}, {"energy_eV": 3, "distance_Å": {"r²SCAN": 1.82, "LDA": 1.774, "PBE0": 1.829, "ωB97M-V": 1.835, "Hartree–Fock": 1.936, "MP2": 1.812, "CCSD(T)": 1.834, "ZBL": 2.307, "Kr–C": 2.037, "Molière": 2.058}, "formulas'_errors_in_%_of_r²SCAN's_distance": {"ZBL": 26.8, "Kr–C": 11.9, "Molière": 13.1}, "of_the_methods_but_Hartree–Fock": {"spread_in_%_of_r²SCAN's_distance": 3.3, "against_ZBL": "all stop the atoms closer together"}}, {"energy_eV": 10, "distance_Å": {"r²SCAN": 1.622, "LDA": 1.597, "PBE0": 1.626, "ωB97M-V": 1.63, "Hartree–Fock": 1.673, "MP2": 1.614, "CCSD(T)": 1.627, "ZBL": 1.871, "Kr–C": 1.718, "Molière": 1.758}, "formulas'_errors_in_%_of_r²SCAN's_distance": {"ZBL": 15.4, "Kr–C": 6.0, "Molière": 8.4}, "of_the_methods_but_Hartree–Fock": {"spread_in_%_of_r²SCAN's_distance": 2.0, "against_ZBL": "all stop the atoms closer together"}}, {"energy_eV": 30, "distance_Å": {"r²SCAN": 1.392, "LDA": 1.38, "PBE0": 1.394, "ωB97M-V": 1.396, "Hartree–Fock": 1.413, "MP2": 1.387, "CCSD(T)": 1.393, "ZBL": 1.518, "Kr–C": 1.436, "Molière": 1.491}, "formulas'_errors_in_%_of_r²SCAN's_distance": {"ZBL": 9.1, "Kr–C": 3.2, "Molière": 7.1}, "of_the_methods_but_Hartree–Fock": {"spread_in_%_of_r²SCAN's_distance": 1.2, "against_ZBL": "all stop the atoms closer together"}}, {"energy_eV": 100, "distance_Å": {"r²SCAN": 1.126, "LDA": 1.121, "PBE0": 1.126, "ωB97M-V": 1.127, "Hartree–Fock": 1.132, "MP2": 1.124, "CCSD(T)": 1.126, "ZBL": 1.18, "Kr–C": 1.14, "Molière": 1.207}, "formulas'_errors_in_%_of_r²SCAN's_distance": {"ZBL": 4.8, "Kr–C": 1.3, "Molière": 7.2}, "of_the_methods_but_Hartree–Fock": {"spread_in_%_of_r²SCAN's_distance": 0.6, "against_ZBL": "all stop the atoms closer together"}}, {"energy_eV": 300, "distance_Å": {"r²SCAN": 0.898, "LDA": 0.895, "PBE0": 0.898, "ωB97M-V": 0.899, "Hartree–Fock": 0.901, "MP2": 0.898, "CCSD(T)": 0.899, "ZBL": 0.913, "Kr–C": 0.889, "Molière": 0.959}, "formulas'_errors_in_%_of_r²SCAN's_distance": {"ZBL": 1.6, "Kr–C": -1.0, "Molière": 6.8}, "of_the_methods_but_Hartree–Fock": {"spread_in_%_of_r²SCAN's_distance": 0.4, "against_ZBL": "all stop the atoms closer together"}}, {"energy_eV": 1000, "distance_Å": {"r²SCAN": 0.653, "LDA": 0.652, "PBE0": 0.653, "ωB97M-V": 0.653, "Hartree–Fock": 0.654, "ZBL": 0.66, "Kr–C": 0.646, "Molière": 0.704}, "formulas'_errors_in_%_of_r²SCAN's_distance": {"ZBL": 1.1, "Kr–C": -1.1, "Molière": 7.8}, "of_the_methods_but_Hartree–Fock": {"spread_in_%_of_r²SCAN's_distance": 0.2, "against_ZBL": "all stop the atoms closer together"}}, {"energy_eV": 3000, "distance_Å": {"r²SCAN": 0.4657, "LDA": 0.4652, "PBE0": 0.4656, "ωB97M-V": 0.4658, "Hartree–Fock": 0.466, "ZBL": 0.4678, "Kr–C": 0.4597, "Molière": 0.4932}, "formulas'_errors_in_%_of_r²SCAN's_distance": {"ZBL": 0.4, "Kr–C": -1.3, "Molière": 5.9}, "of_the_methods_but_Hartree–Fock": {"spread_in_%_of_r²SCAN's_distance": 0.1, "against_ZBL": "all stop the atoms closer together"}}]}, "momentum_transfer_cross_section": {"about": "The classical scattering integral of 1 − cos θ over the impact area, at that energy in the centre-of-mass frame, by our own quadrature. A calculated curve counts only where it's positive, so the pair's attraction is left out. The nuclear stopping is the energy that the moving atom loses to one at rest, integrated over the impact area, and so is that area times half its loss in a head-on collision. It's for the elements' mean masses, and leaves out electronic stopping.", "values": [{"energy_eV": 100, "area_Å²": {"r²SCAN": 4.56, "LDA": 4.52, "PBE0": 4.57, "ωB97M-V": 4.58, "Hartree–Fock": 4.62, "MP2": 4.54, "CCSD(T)": 4.56, "ZBL": 5.09, "Kr–C": 4.7, "Molière": 5.2}, "formulas'_errors_in_%_of_r²SCAN's_area": {"ZBL": 11.5, "Kr–C": 3.1, "Molière": 14.0}, "nuclear_stopping": {"Se on Cd": {"energy_in_the_laboratory_eV": 170, "eV_Å²": {"r²SCAN": 377.0, "ZBL": 420.0}}, "Cd on Se": {"energy_in_the_laboratory_eV": 242, "eV_Å²": {"r²SCAN": 536.0, "ZBL": 598.0}}}}, {"energy_eV": 300, "area_Å²": {"r²SCAN": 2.96, "LDA": 2.94, "PBE0": 2.96, "ωB97M-V": 2.97, "Hartree–Fock": 2.98, "MP2": 2.96, "CCSD(T)": 2.96, "ZBL": 3.11, "Kr–C": 2.95, "Molière": 3.38}, "formulas'_errors_in_%_of_r²SCAN's_area": {"ZBL": 5.1, "Kr–C": -0.4, "Molière": 14.2}, "nuclear_stopping": {"Se on Cd": {"energy_in_the_laboratory_eV": 511, "eV_Å²": {"r²SCAN": 733.0, "ZBL": 771.0}}, "Cd on Se": {"energy_in_the_laboratory_eV": 727, "eV_Å²": {"r²SCAN": 1040.0, "ZBL": 1100.0}}}}, {"energy_eV": 1000, "area_Å²": {"r²SCAN": 1.67, "LDA": 1.66, "PBE0": 1.67, "ωB97M-V": 1.67, "Hartree–Fock": 1.67, "ZBL": 1.69, "Kr–C": 1.62, "Molière": 1.91}, "formulas'_errors_in_%_of_r²SCAN's_area": {"ZBL": 1.2, "Kr–C": -3.2, "Molière": 14.6}, "nuclear_stopping": {"Se on Cd": {"energy_in_the_laboratory_eV": 1703, "eV_Å²": {"r²SCAN": 1380.0, "ZBL": 1390.0}}, "Cd on Se": {"energy_in_the_laboratory_eV": 2423, "eV_Å²": {"r²SCAN": 1960.0, "ZBL": 1980.0}}}}, {"energy_eV": 3000, "area_Å²": {"r²SCAN": 0.87, "LDA": 0.867, "PBE0": 0.869, "ωB97M-V": 0.87, "Hartree–Fock": 0.871, "ZBL": 0.885, "Kr–C": 0.852, "Molière": 1.0}, "formulas'_errors_in_%_of_r²SCAN's_area": {"ZBL": 1.7, "Kr–C": -2.0, "Molière": 15.2}, "nuclear_stopping": {"Se on Cd": {"energy_in_the_laboratory_eV": 5108, "eV_Å²": {"r²SCAN": 2150.0, "ZBL": 2190.0}}, "Cd on Se": {"energy_in_the_laboratory_eV": 7270, "eV_Å²": {"r²SCAN": 3060.0, "ZBL": 3120.0}}}}]}, "electronic_states": {"about": "In r²SCAN. The screening is the energy as a share of the bare nuclei's repulsion. The spin is the excess of electrons with one spin over those with the other, or 2S. Where S² is well over S(S + 1), the determinant mixes several spin states, and its spin needn't be the true ground state's. Other methods' spins are given where their lowest configuration's differs. A dipole is positive if the second atom's end is. The next configuration's energy is over the lowest's, and is given only where one that was run lies within 1 eV. It has to differ in its numbers of σ, π, δ or φ electrons, or of doubly filled orbitals.", "values": [{"distance_Å": 0.3, "screening": 0.126, "electrons": "30 σ, 36 π, 12 δ, 4 φ", "spin": 0, "S²": 0.0, "highest_filled_level_eV": -2.09, "dipole_D": -1.7, "starts_tried": 14}, {"distance_Å": 0.35, "screening": 0.0993, "electrons": "31 σ, 36 π, 12 δ, 3 φ", "spin": 2, "S²": 2.0, "highest_filled_level_eV": -2.41, "dipole_D": -0.66, "starts_tried": 18}, {"distance_Å": 0.4, "screening": 0.0803, "electrons": "32 σ, 36 π, 12 δ, 2 φ", "spin": 0, "S²": 1.0, "highest_filled_level_eV": -2.29, "dipole_D": -2.21, "spin_in_other_methods": {"LDA": 2, "PBE0": 2, "ωB97M-V": 2, "Hartree–Fock": 2}, "next_configuration_eV": 0.82, "starts_tried": 21}, {"distance_Å": 0.45, "screening": 0.064, "electrons": "33 σ, 36 π, 13 δ", "spin": 2, "S²": 2.01, "highest_filled_level_eV": -1.96, "dipole_D": -3.18, "next_configuration_eV": 0.36, "starts_tried": 19}, {"distance_Å": 0.5, "screening": 0.0508, "electrons": "34 σ, 36 π, 12 δ", "spin": 0, "S²": 0.58, "highest_filled_level_eV": -2.79, "dipole_D": -0.86, "next_configuration_eV": 0.13, "starts_tried": 14}, {"distance_Å": 0.6, "screening": 0.0337, "electrons": "34 σ, 36 π, 12 δ", "spin": 2, "S²": 2.0, "highest_filled_level_eV": -2.93, "dipole_D": 0.33, "starts_tried": 13}, {"distance_Å": 0.7, "screening": 0.0235, "electrons": "34 σ, 36 π, 12 δ", "spin": 0, "S²": 0.59, "highest_filled_level_eV": -2.78, "dipole_D": 0.93, "spin_in_other_methods": {"Hartree–Fock": 2}, "next_configuration_eV": 0.3, "starts_tried": 12}, {"distance_Å": 0.8, "screening": 0.0166, "electrons": "34 σ, 36 π, 12 δ", "spin": 0, "S²": 0.0, "highest_filled_level_eV": -3.77, "dipole_D": -1.01, "starts_tried": 6}, {"distance_Å": 0.9, "screening": 0.0114, "electrons": "34 σ, 36 π, 12 δ", "spin": 0, "S²": 0.0, "highest_filled_level_eV": -6.11, "dipole_D": -0.95, "starts_tried": 5}, {"distance_Å": 1.0, "screening": 0.00774, "electrons": "34 σ, 36 π, 12 δ", "spin": 0, "S²": 0.0, "highest_filled_level_eV": -6.78, "dipole_D": -0.2, "starts_tried": 5}, {"distance_Å": 1.1, "screening": 0.00528, "electrons": "34 σ, 36 π, 12 δ", "spin": 0, "S²": 0.0, "highest_filled_level_eV": -7.1, "dipole_D": 0.48, "starts_tried": 5}, {"distance_Å": 1.2, "screening": 0.00363, "electrons": "34 σ, 36 π, 12 δ", "spin": 0, "S²": 0.0, "highest_filled_level_eV": -6.91, "dipole_D": 1.08, "starts_tried": 5}, {"distance_Å": 1.3, "screening": 0.00251, "electrons": "34 σ, 36 π, 12 δ", "spin": 0, "S²": 0.0, "highest_filled_level_eV": -6.69, "dipole_D": 1.62, "starts_tried": 5}, {"distance_Å": 1.4, "screening": 0.00172, "electrons": "34 σ, 36 π, 12 δ", "spin": 0, "S²": 0.0, "highest_filled_level_eV": -6.52, "dipole_D": 2.12, "starts_tried": 6}, {"distance_Å": 1.5, "screening": 0.00116, "electrons": "34 σ, 36 π, 12 δ", "spin": 0, "S²": 0.0, "highest_filled_level_eV": -6.36, "dipole_D": 2.6, "starts_tried": 7}, {"distance_Å": 1.6, "screening": 0.000762, "electrons": "34 σ, 36 π, 12 δ", "spin": 0, "S²": 0.0, "highest_filled_level_eV": -6.22, "dipole_D": 3.07, "starts_tried": 7}, {"distance_Å": 1.8, "screening": 0.000265, "electrons": "34 σ, 36 π, 12 δ", "spin": 0, "S²": 0.0, "highest_filled_level_eV": -5.93, "dipole_D": 3.93, "starts_tried": 8}, {"distance_Å": 2.0, "screening": 2.01e-05, "electrons": "34 σ, 36 π, 12 δ", "spin": 0, "S²": 0.0, "highest_filled_level_eV": -5.66, "dipole_D": 4.67, "starts_tried": 8}, {"distance_Å": 2.2, "screening": -8.18e-05, "electrons": "34 σ, 36 π, 12 δ", "spin": 0, "S²": 0.0, "highest_filled_level_eV": -5.43, "dipole_D": 5.24, "spin_in_other_methods": {"Hartree–Fock": 2}, "next_configuration_eV": 0.55, "starts_tried": 8}, {"distance_Å": 2.4, "screening": -0.000103, "electrons": "34 σ, 36 π, 12 δ", "spin": 0, "S²": 0.0, "highest_filled_level_eV": -5.25, "dipole_D": 5.65, "spin_in_other_methods": {"Hartree–Fock": 2}, "next_configuration_eV": 0.1, "starts_tried": 13}]}, "convergence_with_the_basis": [{"distance_Å": 0.45, "r²SCAN_eV": {"double_zeta": 3369.6, "triple_zeta": 3340.6, "quadruple_zeta": 3336.1}, "triple_over_quadruple_in_%": 0.1}, {"distance_Å": 0.9, "r²SCAN_eV": {"double_zeta": 299.6, "triple_zeta": 297.4, "quadruple_zeta": 296.5}, "triple_over_quadruple_in_%": 0.3}, {"distance_Å": 1.4, "r²SCAN_eV": {"double_zeta": 29.32, "triple_zeta": 28.9, "quadruple_zeta": 28.8}, "triple_over_quadruple_in_%": 0.4}, {"distance_Å": 1.8, "r²SCAN_eV": {"double_zeta": 3.548, "triple_zeta": 3.458, "quadruple_zeta": 3.439}, "triple_over_quadruple_in_%": 0.6}], "against_VASP": {"about": "How close VASP's PAW files can come. These are other runs than those above: r²SCAN without spin and with Fermi smearing of 0.3 eV, for the pair and its atoms, so that both codes treat spin and occupations alike. The values are free energies. VASP had its PBE-made files, a cubic box of 11 Å and the stated cutoff. Its error is against PySCF with all electrons, and includes those of its frozen cores, its overlapping spheres, its cutoff and its box, and that of PySCF's basis. The box's reached 3.5% in tests with Cs, at 3 eV. VASP's error is given as a percentage only where the all-electron repulsion is over 3 eV. A null is a run that didn't converge or finish, as VASP's may not where its spheres overlap far.", "values": [{"distance_Å": 1.0, "all_electrons_eV": 181.6, "VASP_eV": {"Se and Cd at 400 eV": 114.5, "Se_sv_GW and Cd_sv_GW at 900 eV": 200.4}, "error_in_%": {"Se and Cd at 400 eV": -36.9, "Se_sv_GW and Cd_sv_GW at 900 eV": 10.3}}, {"distance_Å": 1.1, "all_electrons_eV": 112.6, "VASP_eV": {"Se and Cd at 400 eV": 79.86, "Se_sv_GW and Cd_sv_GW at 900 eV": 117.7}, "error_in_%": {"Se and Cd at 400 eV": -29.1, "Se_sv_GW and Cd_sv_GW at 900 eV": 4.5}}, {"distance_Å": 1.2, "all_electrons_eV": 70.92, "VASP_eV": {"Se and Cd at 400 eV": 56.15, "Se_sv_GW and Cd_sv_GW at 900 eV": 72.08}, "error_in_%": {"Se and Cd at 400 eV": -20.8, "Se_sv_GW and Cd_sv_GW at 900 eV": 1.6}}, {"distance_Å": 1.3, "all_electrons_eV": 45.12, "VASP_eV": {"Se and Cd at 400 eV": 39.24, "Se_sv_GW and Cd_sv_GW at 900 eV": 45.4}, "error_in_%": {"Se and Cd at 400 eV": -13.0, "Se_sv_GW and Cd_sv_GW at 900 eV": 0.6}}, {"distance_Å": 1.4, "all_electrons_eV": 28.7, "VASP_eV": {"Se and Cd at 400 eV": 26.85, "Se_sv_GW and Cd_sv_GW at 900 eV": 28.8}, "error_in_%": {"Se and Cd at 400 eV": -6.4, "Se_sv_GW and Cd_sv_GW at 900 eV": 0.3}}, {"distance_Å": 1.5, "all_electrons_eV": 18.02, "VASP_eV": {"Se and Cd at 400 eV": 17.76, "Se_sv_GW and Cd_sv_GW at 900 eV": 18.05}, "error_in_%": {"Se and Cd at 400 eV": -1.4, "Se_sv_GW and Cd_sv_GW at 900 eV": 0.2}}, {"distance_Å": 1.6, "all_electrons_eV": 10.98, "VASP_eV": {"Se and Cd at 400 eV": 11.2, "Se_sv_GW and Cd_sv_GW at 900 eV": 10.97}, "error_in_%": {"Se and Cd at 400 eV": 2.0, "Se_sv_GW and Cd_sv_GW at 900 eV": 0.0}}, {"distance_Å": 1.8, "all_electrons_eV": 3.217, "VASP_eV": {"Se and Cd at 400 eV": 3.422, "Se_sv_GW and Cd_sv_GW at 900 eV": 3.193}, "error_in_%": {"Se and Cd at 400 eV": 6.4, "Se_sv_GW and Cd_sv_GW at 900 eV": -0.7}}, {"distance_Å": 2.0, "all_electrons_eV": -0.079, "VASP_eV": {"Se and Cd at 400 eV": 0.011, "Se_sv_GW and Cd_sv_GW at 900 eV": -0.094}}, {"distance_Å": 2.2, "all_electrons_eV": -1.318, "VASP_eV": {"Se and Cd at 400 eV": -1.272, "Se_sv_GW and Cd_sv_GW at 900 eV": -1.326}}]}, "run_times": ["a free atom's levels in PySCF, in r²SCAN and then Hartree–Fock, to choose its frozen core, 2 runs (1 atoms): 3 to 7 s each on 16 vCPUs (AMD EPYC).", "all-electron runs of a free atom in PySCF: a search of its configurations in r²SCAN, and then LDA, PBE0, ωB97M-V, Hartree–Fock, MP2 and CCSD(T), 2 runs (1 atoms): 17 to 25 s each on 16 vCPUs (AMD EPYC).", "all-electron runs of the pair at each distance in PySCF: a search of its configurations in r²SCAN, and then LDA, PBE0, ωB97M-V, Hartree–Fock, MP2 and CCSD(T) (2 atoms): 2,857 s on 32 vCPUs (Intel Xeon).", "a search of the pair's configurations, in all-electron Hartree–Fock in PySCF (2 atoms): 1,019 s on 16 vCPUs (AMD EPYC).", "all-electron r²SCAN single points without spin in PySCF, of the pair and its atoms (2 atoms): 163 s on 16 vCPUs (AMD EPYC)."]}